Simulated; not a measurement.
{"formula": "CsGdMnO3", "space_group": "Cmcm", "property": "band gap", "method": {"name": "HSE06, without phonons or spin–orbit coupling", "program": "dft", "known_error": "In our tests on 44 magnetic insulators of 3d metals, HSE06 missed the measured gap, mostly an edge of absorption, by 0.7 eV on average, and was usually too wide."}, "notes": ["Whether the gap is direct is judged in the zone of the magnetic cell, which is twice as large as the crystal's primitive cell and folds its bands.", "Excitations within a partly filled d shell can absorb light far below this gap.", "HSE06 with spin–orbit coupling isn't set up here for magnets.", "The remaining notes are on the crystal's structure and ground state.", "r²SCAN+U can choose the wrong magnetic order, or give one to a crystal that really has none."], "values": {"band_gap_eV": 3.04, "gap_type": "indirect", "least_direct_gap_eV": 3.29, "band_gap_with_spin_orbit_eV": null, "sizes_of_the_largest_moments_within_atomic_spheres_μB": {"Gd": 6.87, "Mn": 3.84, "O": 0.13}}, "structure": {"cell": {"a": 3.635, "b": 13.737, "c": 9.34}, "sites": [["Cs", "4c", 0, 0.29, 0.25], ["Gd", "4a", 0, 0, 0], ["Mn", "4c", 0, 0.567, 0.25], ["O", "4c", 0, 0.9802, 0.25], ["O", "8f", 0, 0.3978, 0.5469]], "relaxed_in": "r²SCAN+U (U = 1.7 eV on Mn)", "starting_structure": "a calculated one from the Open Quantum Materials Database"}, "ground_state": {"method": "r²SCAN+U", "program": "dft", "energy_above_hull_meV_per_atom": 54, "band_gap_eV": 2.36, "magnetic_order": "antiferromagnetic"}, "run_times": {"this_property": ["HSE06 single point with band energies (24 atoms, 24 k-points, bands at 4 k-points, spin-polarised): 92 s on 32 vCPUs (Intel Xeon)."]}}